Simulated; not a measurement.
{"formula": "Al2Se3", "space_group": "P3m1", "property": "orbital make-up of the electronic states", "method": {"name": "r²SCAN+rVV10, with Löwdin's projections of the states", "program": "our DFT code", "known_error": "In our tests on 61 crystals, our DFT code and VASP agreed within 0.05 eV on a centre and 1 point on a share nine times in ten, but another choice of orbitals often changes a share by 10 to 60% of itself, and typically moves a centre by 0.1 eV, or by 0.3 for an early metal's d and 0.7 for a metal's p."}, "notes": ["Our DFT code projects the states on free atoms' orbitals, made orthogonal by Löwdin's method, and our own script averages over energy, so counts and shares are approximate.", "A shell's centre is the mean energy of the middle 80% of its filled states, over all its element's atoms, and its marks are the means around their 10% and 90% points. Its count includes its share of the bonds, so a formally empty shell has one too.", "Energies are from the valence-band top, and states are counted down to −17 eV. A shell may have gaps between its marks, so its centre is a mean and needn't be a level. Weight in a distant band can pull a mark far out, and the centre too.", "The shares of the highest filled and the lowest empty state are means over any states that are degenerate with them. Those within 0.3 eV can differ, since a flatter band nearby can outweigh that state.", "These states are calculated without spin–orbit coupling, which would split Se 4p.", "The remaining notes are on the crystal's structure and ground state.", "The gap in r²SCAN+rVV10 is typically 20 to 30% too narrow, by our tests."], "caution": "Some of these results are doubtful; see the notes after them.", "structure": {"cell": {"a": 3.751, "c": 9.421}, "sites": [["Al", "1a", 0, 0, 0], ["Al", "1b", "1/3", "2/3", 0.4106], ["Se", "1a", 0, 0, 0.2471], ["Se", "1b", "1/3", "2/3", 0.8849], ["Se", "1c", "2/3", "1/3", 0.5415]], "relaxed_in": "r²SCAN+rVV10", "starting_structure": "a calculated one from the Alexandria database"}, "values": {"filled_shells": {"Al 3p": {"electrons_per_atom": 1.7, "centre_eV": null, "lower_mark_eV": null, "upper_mark_eV": -1.6}, "Se 4p": {"electrons_per_atom": 4.6, "centre_eV": -2.59, "lower_mark_eV": -5.5, "upper_mark_eV": -0.5}}, "shares_within_0.3_eV_of_the_valence_band_top_percent": {"Se 4p": 92, "Al 3p": 6, "the rest": 2}, "shares_within_0.3_eV_of_the_conduction_band_bottom_percent": {"Al 3p": 41, "Se 4p": 17, "the rest": 42}, "shares_of_the_highest_filled_state_percent": {"Se 4p": 92, "Al 3p": 6, "the rest": 1}, "shares_of_the_lowest_empty_state_percent": {"Al 3p": 40, "Se 4p": 16, "the rest": 43}}, "ground_state": {"method": "r²SCAN+rVV10", "program": "our DFT code", "energy_above_hull_meV_per_atom": 22, "magnetic_order": "none"}, "notes_on_the_results": {"notes": ["Part of Al 3p lies far down, among the s bands, which pull its lower mark down to −13.4 eV, and can pull its centre too, which comes out at −5.97 eV, so neither is given as a value.", "The rest of the states lies in shells that aren't named, such as most elements' outer s, or in no orbital, as between the atoms. At the conduction-band bottom it is so large that the named shells are a poor description.", "The remaining notes are on the crystal's structure and ground state.", "The crystal's relaxation began in space group Cm with 5 atoms in the primitive cell, and ended within 0.03 Å of the higher symmetry of space group P3m1.", "The crystal lies 22 meV per atom above another structure of this formula, one built by analogy with a form of GaCrSe₃, in space group Pnma.", "Another structure of this formula, a measured one (COD 2310488) in space group Cc, lies 16 meV per atom below the crystal."]}, "run_times": {"this_property": ["Our DFT code, r²SCAN+rVV10 single point with density of states (5 atoms, 192 k-points, 1,734-point k-mesh for the density of states): 26 s on 16 vCPUs (Intel Xeon)."]}}